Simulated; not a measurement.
{"formula": "BaPdTeO6", "space_group": "P312", "property": "point defect", "of": {"defect": "La on Ba's site"}, "method": {"name": "HSE06 supercell at one k-point, with the atoms held where r²SCAN left them after a search in PBEsol, and corrected for its size", "program": "VASP 6.6.1, with our DFT code for the band gap and the permittivities, and pydefect 0.10.1 for the correction"}, "notes": ["Charges from +1 to −1 were calculated, in a supercell of 72 atoms whose images lie 10.4 Å apart. There, at one mean-value k-point, away from Γ, VASP relaxed eleven defect structures with PBEsol, and then, with r²SCAN, the best at each charge that the defect held. A relaxation stops, often at its first step in the second functional, once it is predicted to gain under 4 meV more in the first or 8 meV in the second, and that gain is counted. One that runs out of steps may have up to 50 meV left. The size correction (after Kumagai and Oba) uses a static permittivity of 7.7 to 11.4 by axis.", "Where La has a partly filled d or f shell, its levels are less sure, since its structures and spins come from semilocal functionals, and a hybrid too can misplace such a shell.", "Each charge's spin was chosen at a k-point that splits degenerate levels, and in PBEsol unless another came close there, so a higher one may be the true one. Only the nearest neighbours are listed, so longer bonds may be left out.", "In such a compound of Pd, HSE06's gap may be too wide as well as too narrow, and the levels' depths err with it.", "The remaining notes are on the crystal's structure and ground state.", "In our tests on compounds of Rh, Ir, Pd, Pt or Au with oxygen or a halogen, the gap in r²SCAN was typically 30 to 50% narrower than HSE06's, which may itself be too wide."], "caution": "Some of these results are doubtful; see the notes after them.", "values": {"host_band_gap_eV": 3.32, "stable_charges": null, "transition_levels": [{"charges": "+1/0", "above_valence_band_eV": 2.38, "below_conduction_band_eV": 0.94}, {"charges": "0/-1", "above_valence_band_eV": null, "below_conduction_band_eV": null}]}, "structure": {"cell": {"a": 5.22, "c": 5.841}, "sites": [["Ba", "1a", 0, 0, 0], ["Pd", "1d", "1/3", "2/3", 0.5], ["Te", "1f", "2/3", "1/3", 0.5], ["O", "6l", 0.3798, 0.0095, 0.6873]], "relaxed_in": "r²SCAN", "starting_structure": "a calculated one from the Alexandria database"}, "ground_state": {"method": "r²SCAN", "program": "our DFT code", "energy_above_hull_meV_per_atom": 0, "magnetic_order": "none"}, "notes_on_the_results": {"notes": ["VASP then ran HSE06 on four of the defect's structures and on the perfect cell, with the atoms held. Those are the states that were stable in r²SCAN or might become so, with any other spin that lay lowest in PBEsol but that neither of the two could hold, and the hybrid hasn't tested any other charge. The valence-band top is the perfect cell's highest level, moved by r²SCAN's step from its k-point to the true top, and the gap of 3.3 eV is HSE06's by our DFT code. These values leave out spin–orbit coupling, which narrows the ground state's gap by 0.05 eV.", "The study in r²SCAN has these doubts. At a charge of −1, but for the move of the conduction-band bottom to HSE06's, electrons are bound hardly more deeply than in the perfect crystal, if at all, and may lie on the host. So that charge isn't counted. By this method an electron also traps itself in the perfect crystal, by 0.69 eV, so no more than the rest of its depth binds it to the defect. Whether a charge more negative than 0 is stable isn't known, since that turns on an energy that this method can't give. The hybrid ran only on its structures, so a level beside a charge of −1 isn't settled here either.", "As the Fermi level rises through the gap, the defect's charge seems to go from +1 to 0, then −1. (+1/0) lies 2.38 eV above the valence-band top and 0.94 eV below the conduction-band bottom. (0/−1) isn't settled, and came out 2.42 eV above the valence-band top and 0.90 eV below the conduction-band bottom.", "Counting from the valence-band top, the study from r²SCAN's energies, in the same gap, has (+1/0) at 2.27 eV; (0/−1) unsettled at 2.97 eV. That study's energy at a charge of 0 isn't plain r²SCAN's, whose self-interaction tends to spread a carrier. The trapped electron's energy is taken from its orbital, as calculated in the same structure without that carrier. Not all of that study's levels are settled.", "At a charge of +1, it has 6 O at 2.56 Å, where Ba had 6 O at 2.68 Å. At a charge of 0, with one unpaired electron and 65% of the atoms' spin on one Pd, it has 6 O at 2.34 to 2.67 Å, where Ba had 6 O at 2.68 Å. At a charge of −1, with two unpaired electrons and 65% of the atoms' spin on two Pd, it has 6 O at 2.37 to 2.65 Å, where Ba had 6 O at 2.68 Å.", "With self-interaction taken out, the study in r²SCAN traps an electron 1.05 eV from the conduction-band bottom, at a charge of 0. Methods can differ by half an eV or more on such a carrier, even on one structure."], "on_the_method": {"known_error": "Twenty donors' levels were 0.13 eV from measured ones on average, but the eight deeper than 0.1 eV were 0.3 off and the worst 1.2."}}, "run_times": {"this_property": ["Our DFT code, r²SCAN single point (9 atoms, 81 k-points): 12 s on 4 vCPUs (Intel Xeon).", "Our DFT code, HSE06 single point with band energies (9 atoms, 81 k-points, bands at 1 k-point): 19 s on 16 vCPUs (AMD EPYC).", "Our DFT code, r²SCAN single point with band energies (9 atoms, 180 k-points, bands at 4 k-points): 16 s on 4 vCPUs (Intel Xeon).", "Our DFT code, r²SCAN DFPT Γ-point phonons, permittivity and Born charges with their ground state (9 atoms, 5×5×5 k-mesh, further k-points of its own for the field's response): 25 s on 16 vCPUs (AMD EPYC).", "pydefect, finite-size charge corrections, 16 runs: 2 s each on 4 vCPUs, summing to 32 s.", "Its runs, timed or not, include those on the perfect crystal, and the semilocal search for the defect's structures."]}}